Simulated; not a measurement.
{"formula": "LaMgAgGe2", "space_group": "I-4m2", "property": "plasma frequency and Fermi velocity", "method": {"name": "r²SCAN", "program": "The DFT code and BoltzTraP2 26.3.1", "known_error": "In our tests on 28 metals, its plasma frequencies missed the measured ones by 13% in the median and were mostly too high, most of all in the magnets Fe and FeSn, at 1.7 and 2.6 times the measured."}, "notes": ["BoltzTraP2 interpolated the bands from 1183 irreducible k-points. The sums over the Fermi surface are at 300 K, without spin–orbit coupling. The plasma frequency is Drude's, unscreened. All electrons are taken to have one mean free path λ, which isn't calculated. Correlations that make electrons heavier are left out."], "values": {"plasma_frequency_eV": 3.71, "rms_fermi_velocity_1e5_m_per_s": 4.16, "resistivity_times_mean_free_path_1e-16_ohm_m2": 16.8, "lowest_plasma_frequency_eV": 3.24, "highest_plasma_frequency_eV": 4.52, "resistivity_times_mean_free_path_along_best_axis_1e-16_ohm_m2": 10.5, "resistivity_times_mean_free_path_along_worst_axis_1e-16_ohm_m2": 24.1}, "structure": {"cell": {"a": 4.342, "c": 11.403}, "sites": [["La", "2a", 0, 0, 0], ["Mg", "2c", 0, 0.5, 0.25], ["Ag", "2d", 0, 0.5, 0.75], ["Ge", "4e", 0, 0, 0.3906]], "relaxed_in": "r²SCAN", "starting_structure": "a calculated one from the Alexandria database"}, "ground_state": {"method": "r²SCAN", "program": "dft", "energy_above_hull_meV_per_atom": 4, "magnetic_order": "none"}, "notes_on_the_results": {"notes": ["The plasma frequency is 3.24 eV in the ab plane and 4.52 along c, with a root mean square of 3.71. On their own k-mesh, these sums have 0.66 states per eV and atom at the Fermi level.", "The resistivity times λ is 24.1 × 10⁻¹⁶ Ω m² in the ab plane and 10.5 along c, with a harmonic mean of 16.8."]}, "run_times": {"this_property": ["r²SCAN single point with band energies, 5 runs (5 atoms, 400 k-points): from 14 s (bands at 87 k-points) to 37 s (bands at 320 k-points) on 4 vCPUs (AMD EPYC), summing to 2.1 min.", "r²SCAN single point with band energies, 2 runs (5 atoms, 400 k-points): 11 s (bands at 444 k-points) and 15 s (bands at 1,183 k-points) on 16 vCPUs (AMD EPYC).", "BoltzTraP2, band interpolation and Boltzmann transport, 4 runs (5 atoms, 4 bands): from 6 s (87 irreducible k-points) to 12 s (1,183 irreducible k-points) on 4 vCPUs (AMD EPYC), summing to 31 s.", "Together these used 17 vCPU-minutes."]}}